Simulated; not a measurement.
{"formula": "Pd6AgGe", "space_group": "P4/mmm", "property": "optical response and colour of a metal", "method": {"name": "r²SCAN", "program": "dft", "known_error": "In our tests on 21 metals, its reflectance near 633 nm missed the measured one by 4 percentage points in the median, but by 19 to 28 in copper, TiN and AuAl₂, and in an earlier test by 38 in VN."}, "notes": ["The spectrum is that of independent particles, without local fields or spin–orbit coupling. The free electrons' damping isn't calculated, but taken as 0.1 eV. The transitions between bands are smeared by 0.1 eV, and their lifetimes, which would smooth peaks and dips, are left out.", "A reflectance is a flat surface's at normal incidence, and the colour is that of its mirror reflection in daylight. They and ε are means over polarisations. The film is free-standing and has that mean ε, and the sunlight is AM1.5G. The sphere is far smaller than the wavelength, and a value for a range is a mean over photon energy.", "The lowest plasmon is taken as the first energy at which ε₁ rises through zero with an ε₂ under 2, or under 5 if that zero is sharp."], "values": {"unscreened_plasma_energy_of_free_electrons_eV": 4.8, "least_unscreened_plasma_energy_over_polarisations_eV": 4.46, "polarisation_of_plasmon_and_onset": "along c", "lowest_plasmon_eV": null, "interband_onset_eV": null, "reflectance_percent": {"450 nm": 57, "550 nm": 59, "633 nm": 62, "650 nm": 62}, "permittivity_at_633_nm": {"ε1": -7.8, "ε2": 20}, "interband_ε2": {"0.5 eV": 100, "0.75 eV": 62, "1 eV": 39, "1.25 eV": 27, "1.5 eV": 22, "2 eV": 19, "3 eV": 12, "5 eV": 6.2}, "plasmonic_quality_−ε1/ε2_at_633_nm": 0.4, "colour_CIELAB": {"L*": 82, "a*": 2, "b*": 3, "C*": 3}, "sunlight_absorbed_by_an_opaque_piece_percent": 34, "daylight_through_a_10_nm_film_percent": 25, "width_of_hyperbolic_range_eV": 0.0, "absorption_of_a_small_sphere_in_water_um2_per_um3": {"400 to 700 nm": 17, "700 to 1350 nm": 4.7}, "mean_interband_ε2_from_800_to_2500_nm": 45}, "structure": {"cell": {"a": 4.089, "c": 7.24}, "sites": [["Pd", "1a", 0, 0, 0], ["Pd", "1b", 0, 0, 0.5], ["Pd", "4i", 0, 0.5, 0.2638], ["Ag", "1c", 0.5, 0.5, 0], ["Ge", "1d", 0.5, 0.5, 0.5]], "relaxed_in": "r²SCAN", "starting_structure": "a calculated one from the Alexandria database"}, "ground_state": {"method": "r²SCAN", "program": "dft", "energy_above_hull_meV_per_atom": 73, "magnetic_order": "none"}, "notes_on_the_results": {"notes": ["The free electrons' plasma energy is 4.80 eV (4.5 across c and 5.4 along c). The plasmon is given for light polarised along c, where the crystal conducts best. That polarisation's ε₁ first rises through zero at 7.51 eV, but with an ε₂ of 2.6 that is too damped to count as a plasmon. With such a loss a zero counts only if its width is under a fifth of its energy, and this one's width is 2.73 eV. That polarisation has no plasmon up to 24 eV.", "For light polarised along c, the ε₂ of the transitions between bands is already over 1 at 0.3 eV, the lowest energy that is looked at, so no onset is given.", "The absorption of a small sphere of it in water has no strong, clear peak between 0.5 and 5 eV, but rises to 77 μm² per μm³ by 5 eV. The sphere's plasmon needs ε₁ near −3.5 and a small ε₂."]}, "run_times": {"this_property": ["r²SCAN single point with independent-particle optics (8 atoms, 486 k-points, 140 bands, k·p interpolation between the k-points): 2.3 min on 4 vCPUs (AMD EPYC)."]}}